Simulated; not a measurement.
{"formula": "LaIn3Te4", "space_group": "R-3m", "property": "orbital make-up of the electronic states", "method": {"name": "r²SCAN+rVV10, with Löwdin's projections of the states", "program": "our DFT code", "known_error": "In our tests on 61 crystals, our DFT code and VASP agreed within 0.05 eV on a centre and 1 point on a share nine times in ten, but another choice of orbitals often changes a share by 10 to 60% of itself, and typically moves a centre by 0.1 eV, or by 0.3 for an early metal's d and 0.7 for a metal's p."}, "notes": ["Our DFT code projects the states on free atoms' orbitals, made orthogonal by Löwdin's method, and our own script averages over energy, so counts and shares are approximate.", "A shell's centre is the mean energy of the middle 80% of its filled states, over all its element's atoms, and its marks are the means around their 10% and 90% points. Its count includes its share of the bonds, so a formally empty shell has one too.", "Energies are from the Fermi level, and states are counted down to −12 eV, or −17 for La 5d, In 5s, In 5p, Te 5s and Te 5p. A shell may have gaps between its marks, so its centre is a mean and needn't be a level. Weight in a distant band can pull a mark far out, and the centre too.", "Densities of states are of both spins, and are converged to about 5%, except beside narrow peaks and in dips. Those at the Fermi level are averaged over about 0.1 eV, so beside a steep edge they take in its tail.", "The rest of the states lies in shells that aren't named, such as most elements' outer s, or in no orbital, as between the atoms. Most metals' empty p shells aren't projected on, so their neighbours' counts and shares take in part of that weight.", "The d shell of La is wide enough to take in part of the neighbours' states, so its weight in the filled states and at the Fermi level can be too high.", "The f shell of La is empty in the free atom, so its count is mixed in from other states, and its weight in the filled states and at the Fermi level depends much on the projection.", "These states are calculated without spin–orbit coupling, which would split In 5p and Te 5p."], "values": {"filled_shells": {"La 5d": {"electrons_per_atom": 1.9, "centre_eV": null, "lower_mark_eV": null, "upper_mark_eV": -0.9}, "La 4f": {"electrons_per_atom": 0.2, "centre_eV": -2.16, "lower_mark_eV": -4.9, "upper_mark_eV": -0.8}, "In 5s": {"electrons_per_atom": 1.6, "centre_eV": -4.27, "lower_mark_eV": -7.3, "upper_mark_eV": -0.6}, "In 5p": {"electrons_per_atom": 1.4, "centre_eV": null, "lower_mark_eV": null, "upper_mark_eV": -1.5}, "Te 5s": {"electrons_per_atom": 1.7, "centre_eV": -11.35, "lower_mark_eV": -11.9, "upper_mark_eV": -9.0}, "Te 5p": {"electrons_per_atom": 4.3, "centre_eV": -2.92, "lower_mark_eV": -5.4, "upper_mark_eV": -1.4}}, "states_at_the_fermi_level_per_eV_per_atom": 0.2, "mean_states_per_eV_per_atom_in_ranges_from_the_fermi_level": {"−1.5 to 0 eV": 0.29, "−0.3 to 0 eV": 0.22, "0 to 0.3 eV": 0.29, "0 to 1.5 eV": 0.45}, "shares_at_the_fermi_level_percent": {"In 5s": 35, "Te 5p": 33, "In 5p": 20, "La 5d": 6, "Te 5s": 2, "La 4f": 1, "the rest": 3}, "states_at_the_fermi_level_per_eV_per_atom_of_its_element": {"La 5d": 0.099, "La 4f": 0.013, "In 5s": 0.19, "In 5p": 0.11, "Te 5s": 0.006, "Te 5p": 0.13}}, "structure": {"cell": {"a": 4.484, "c": 45.494}, "sites": [["La", "3a", 0, 0, 0], ["In", "3b", 0, 0, 0.5], ["In", "6c", 0, 0, 0.2444], ["Te", "6c", 0, 0, 0.1297], ["Te", "6c", 0, 0, 0.3753]], "relaxed_in": "r²SCAN+rVV10", "starting_structure": "a calculated one from the Alexandria database"}, "ground_state": {"method": "r²SCAN+rVV10", "program": "our DFT code", "energy_above_hull_meV_per_atom": 118, "magnetic_order": "none"}, "notes_on_the_results": {"notes": ["Part of La 5d lies far down, among the s bands, which pull its lower mark down to −9.4 eV, and can pull its centre too, which comes out at −3.22 eV, so neither is given as a value.", "Part of In 5p lies far down, among the s bands, which pull its lower mark down to −11.6 eV, and can pull its centre too, which comes out at −4.67 eV, so neither is given as a value.", "Within 1.5 eV of the Fermi level the density of states, per eV and atom and averaged over about 0.1 eV, is highest (1.09) at the upper end of that range. Within 1.5 eV of the Fermi level it is lowest (0.19) at −0.90 eV."]}, "run_times": {"this_property": ["Our DFT code, r²SCAN+rVV10 single point with density of states (8 atoms, 9×9×9 k-mesh, 17×17×17 k-mesh for the density of states): 52 s on 16 vCPUs (AMD EPYC)."]}}